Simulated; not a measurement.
{"formula": "Ba2GaTaO6", "space_group": "Fm-3m", "property": "band gap", "method": {"name": "HSE06, without phonons or spin–orbit coupling, but for the values that name the coupling", "program": "dft"}, "notes": ["The change that spin–orbit coupling makes to the gap is from HSE06 made self-consistent with it."], "values": {"band_gap_eV": 5.52, "gap_type": "direct", "valence_top_at": "Γ", "conduction_bottom_at": "Γ", "least_direct_gap_eV": 5.52, "band_gap_with_spin_orbit_eV": 5.43, "least_direct_gap_with_spin_orbit_eV": 5.43}, "structure": {"cell": {"a": 8.062}, "sites": [["Ba", "8c", 0.25, 0.25, 0.25], ["Ga", "4a", 0, 0, 0], ["Ta", "4b", 0.5, 0.5, 0.5], ["O", "24e", 0.2518, 0, 0]], "relaxed_in": "r²SCAN", "starting_structure": "a calculated one from the Alexandria database"}, "ground_state": {"method": "r²SCAN", "program": "dft", "energy_above_hull_meV_per_atom": 0, "band_gap_eV": 4.46, "band_gap_with_spin_orbit_eV": 4.35, "magnetic_order": "none"}, "notes_on_the_results": {"on_the_method": {"known_error": "In our tests on 35 oxides of early transition metals to which it gave over 4 eV, HSE06's gap was always wider than the measured one, mostly an edge of absorption, by 1.0 eV on average."}}, "run_times": {"this_property": ["HSE06 single point, 2 runs (10 atoms): 8 s (3×3×3 k-mesh) and 10 s (4×4×4 k-mesh) on 16 vCPUs (AMD EPYC).", "HSE06+SOC single point (10 atoms, 3×3×3 k-mesh): 17 s on 16 vCPUs (AMD EPYC).", "Together these used 9.3 vCPU-minutes."]}}